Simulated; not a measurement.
{"material": "amorphous SiO₂/largely crystalline HfO₂ with an oxide layer of 75% In and 25% La", "family": "dipole layers between amorphous silica and largely crystalline hafnia", "design": {"dopant": "La", "codopant": "In", "share": 75}, "added_cations_1e14_per_cm2": {"In": 5.44, "La": 1.81}, "method": "Learned potentials made this structure. NEP89 quenched the two films, and PET-MAD relaxed them, and then, with every mass set to 25 u, melted the middle of the stack at 5000 K, held it at 3200 K for 4.5 ps, cooled it to 1400 K in 9 ps and then to 100 K, and relaxed it. r²SCAN at 500 eV (PAW, Γ point, dipole correction) then relaxed it for up to 12 steps, towards 0.12 eV/Å. Atoms tagged 0 stayed where the potentials put them, and those tagged 2 moved as one body. The undoped stacks' and crystalline oxides' values were calculated beforehand in the DFT code, with the same PAW files. A threshold shift is the vacuum step of a blank, which is the same stack with a layer of HfO₂, less this stack's.", "check_against_measurements": "This method missed its check: for six elements, differences between mean shifts were 0.32 V off, where 0.25 was allowed and predicting no change gives 0.44. That supports a large change's direction, and not its size. The other quantities are unchecked. No measured shift was compared for In.", "limits": "There is no silicon channel, gate metal or fixed charge, and the layer was put at the interface by hand. The potentials have no explicit long-range electrostatics. PET-MAD's energies favour large dipoles more than r²SCAN's do, so it probably exaggerates differences between layers. The slab's free faces can set its gap. The melt's height is fixed by an assumed volume for each oxide, which the added thickness mostly repeats.", "note": "This is one small glass. Its step scatters from glass to glass by 0.6 to 1.2 V, depending on the layer, so only the mean of many is a prediction. A state's shares are as the DFT code divides it among the atoms, and another division would give other shares.", "zero_of_the_shifts": "The blank only adds HfO₂ to HfO₂, which should shift nothing, yet its vacuum step lies 0.26 ± 0.05 V from that of the stack with no layer, for an unknown cause. So the zero of these shifts is unsure by about that much, and those from the blank were mostly more negative than the measured ones. This layer's mean shift is negative from the blank and positive from the stack with no layer, so the calculation doesn't show which way it moves a threshold.", "threshold_shift_of_all_cells_V": {"mean": -0.252, "standard_error": 0.069, "cells": 127, "mean_from_the_stack_with_no_layer": 0.016}, "r2SCAN": {"vacuum_step_hafnia_less_silica_eV": -1.437, "slab_gap_eV": 3.665, "highest_filled_state_shares": {"O": 0.96, "Si": 0.03, "Hf": 0.0, "In": 0.01, "La": 0.0}, "lowest_empty_state_shares": {"O": 0.57, "Si": 0.03, "Hf": 0.07, "In": 0.31, "La": 0.01}, "threshold_shift_V": 0.983, "largest_force_left_eV_per_angstrom": 0.532, "dopants": {"In": {"effective_coordination_number": 4.99, "oxygen_bond_angstrom": 2.141, "share_of_its_oxygens_on_Si": 0.34, "share_of_its_oxygens_on_Hf": 0.66}, "La": {"effective_coordination_number": 5.27, "oxygen_bond_angstrom": 2.448, "share_of_its_oxygens_on_Si": 0.86, "share_of_its_oxygens_on_Hf": 0.21}}, "Si_O_Si_bridges": 39, "oxygens_on_one_Si": 18, "O_O_bonds": 0}, "structure_from_the_learned_potentials": {"cell_angstrom": [10.5, 10.5, 30.0], "elements": "O O Si Si Si O O O Si O O Si O O Si O Si O Si Si O O O O O Si O Si O O O O Si O Si Si O O Si O O O O Si O O O O O O Si O O Si O O O O O O Si O Si O Si Si O O O Si Si O O O O O O O Hf O O Hf O Hf O Hf Hf O Hf O Hf Hf O O Hf O O O Hf O O O O O O Hf O O Hf O O Hf O O Hf O Hf O Hf O Hf Hf Hf O Hf O Hf O O O Hf O O O O O O O O O Hf O O Hf O O O O In In O In O O O O O In La O In O La In", "tags": "11100011100110011011101000011110000000100010011110101111001111101011100022111121112122111221121122212221122111211111211112212211121212112211111211111111111111111111", "positions_angstrom": [[4.698, 8.803, 10.664], [7.95, 3.986, 11.948], [0.94, 6.499, 11.381], [5.177, 0.056, 7.211], [10.236, 8.836, 7.597], [8.065, 0.122, 8.91], [2.609, 2.941, 12.891], [10.367, 1.126, 9.867], [9.006, 3.331, 13.021], [1.141, 4.42, 7.991], [4.697, 5.555, 6.03], [1.446, 3.443, 11.88], [2.186, 10.266, 15.789], [2.021, 5.082, 5.626], [1.091, 3.98, 6.424], [1.865, 10.375, 10.98], [5.381, 7.527, 11.396], [6.965, 6.523, 7.174], [9.354, 10.364, 9.879], [4.875, 4.875, 9.851], [1.119, 6.37, 9.762], [5.476, 10.496, 8.774], [8.132, 6.849, 9.538], [4.266, 1.364, 6.812], [8.49, 2.088, 7.181], [3.159, 6.142, 6.156], [2.283, 10.496, 5.84], [5.151, 10.344, 10.351], [1.58, 5.072, 11.929], [1.792, 2.616, 10.524], [1.82, 7.775, 11.964], [9.384, 10.019, 6.801], [2.674, 8.983, 6.354], [4.204, 9.258, 6.932], [2.622, 1.268, 6.824], [8.585, 3.684, 6.838], [8.774, 4.814, 8.018], [2.877, 6.382, 7.744], [1.513, 1.12, 9.927], [6.706, 0.15, 6.605], [2.934, 7.616, 5.472], [1.292, 8.655, 7.186], [9.949, 6.626, 11.906], [8.154, 0.487, 7.332], [1.854, 2.555, 6.246], [8.937, 9.839, 11.35], [3.258, 4.839, 9.703], [4.751, 6.962, 12.739], [5.487, 6.317, 10.34], [9.471, 7.399, 7.404], [3.016, 2.97, 14.448], [7.084, 4.106, 6.247], [7.58, 9.742, 13.666], [0.887, 9.66, 15.07], [6.495, 0.019, 11.359], [5.306, 3.799, 10.932], [10.009, 3.853, 5.991], [5.543, 4.683, 8.394], [4.722, 4.073, 17.174], [6.982, 7.942, 11.772], [7.546, 9.481, 12.092], [4.207, 1.881, 14.52], [2.023, 9.42, 12.311], [2.164, 1.002, 8.384], [5.0, 4.767, 15.716], [2.068, 5.464, 8.807], [8.292, 1.956, 13.578], [4.304, 1.062, 10.908], [10.457, 3.016, 12.354], [8.352, 6.4, 8.036], [6.032, 5.204, 6.92], [10.206, 9.215, 9.178], [9.354, 3.358, 22.883], [1.849, 10.218, 22.264], [4.506, 1.42, 17.572], [7.72, 9.236, 17.559], [5.061, 6.363, 15.815], [4.7, 3.645, 19.752], [3.291, 8.618, 22.713], [2.329, 0.003, 19.148], [7.812, 6.738, 15.962], [8.695, 8.692, 19.147], [9.933, 8.702, 24.528], [5.842, 3.712, 21.463], [1.879, 1.623, 24.189], [3.06, 1.582, 22.526], [8.224, 0.576, 15.05], [4.977, 5.749, 21.607], [6.306, 2.452, 17.145], [4.108, 3.4, 22.679], [8.666, 1.439, 22.678], [0.632, 0.102, 20.523], [6.984, 1.768, 18.904], [6.79, 4.774, 23.424], [5.902, 10.433, 21.566], [6.379, 3.961, 15.327], [9.745, 7.052, 22.642], [7.192, 7.765, 24.454], [5.916, 6.638, 23.502], [10.207, 5.253, 20.768], [9.86, 10.193, 22.388], [1.484, 3.574, 22.39], [1.96, 8.67, 24.343], [7.614, 4.488, 20.878], [4.682, 6.735, 18.899], [0.606, 6.944, 24.103], [1.703, 6.834, 22.404], [1.948, 1.819, 20.792], [5.913, 7.403, 20.48], [2.341, 5.164, 20.429], [1.872, 5.049, 24.412], [3.496, 1.693, 19.231], [9.919, 6.954, 18.664], [8.492, 1.968, 16.663], [8.888, 1.76, 18.627], [5.28, 9.278, 19.866], [8.699, 5.262, 22.644], [7.348, 7.014, 19.097], [0.883, 3.57, 20.379], [6.343, 0.881, 15.789], [8.236, 4.907, 15.874], [3.003, 5.195, 22.704], [0.491, 3.406, 24.084], [0.996, 8.008, 15.504], [8.362, 8.561, 23.049], [9.875, 1.441, 24.371], [1.084, 7.028, 20.402], [10.15, 3.387, 18.686], [9.825, 1.79, 20.779], [7.359, 10.355, 23.047], [3.645, 5.044, 18.714], [9.896, 5.232, 24.424], [9.791, 0.01, 18.875], [5.376, 8.41, 22.266], [7.388, 6.901, 22.012], [2.9, 8.142, 20.809], [3.921, 6.785, 23.764], [4.287, 0.042, 22.951], [7.581, 4.204, 17.708], [7.633, 9.156, 20.809], [0.734, 6.809, 17.074], [6.842, 1.958, 21.876], [4.525, 1.313, 20.869], [0.667, 10.291, 23.977], [0.033, 8.683, 20.445], [1.9, 7.493, 18.569], [0.866, 9.764, 13.428], [2.23, 5.421, 17.147], [4.201, 0.23, 15.812], [3.55, 8.79, 18.75], [4.505, 8.848, 16.761], [8.599, 5.247, 19.191], [9.188, 4.357, 14.234], [2.225, 3.237, 18.696], [10.139, 5.166, 16.627], [3.762, 4.447, 14.681], [1.772, 2.711, 15.408], [1.003, 3.637, 16.967], [3.396, 7.408, 14.353], [3.383, 9.4, 13.198], [8.188, 5.899, 11.252], [9.971, 10.258, 15.55], [5.57, 2.231, 12.367], [6.349, 7.762, 16.985]]}, "structure_after_r2SCAN": {"cell_angstrom": [10.5, 10.5, 30.0], "elements": "O O Si Si Si O O O Si O O Si O O Si O Si O Si Si O O O O O Si O Si O O O O Si O Si Si O O Si O O O O Si O O O O O O Si O O Si O O O O O O Si O Si O Si Si O O O Si Si O O O O O O O Hf O O Hf O Hf O Hf Hf O Hf O Hf Hf O O Hf O O O Hf O O O O O O Hf O O Hf O O Hf O O Hf O Hf O Hf O Hf Hf Hf O Hf O Hf O O O Hf O O O O O O O O O Hf O O Hf O O O O In In O In O O O O O In La O In O La In", "tags": "11100011100110011011101000011110000000100010011110101111001111101011100022111121112122111221121122212221122111211111211112212211121212112211111211111111111111111111", "positions_angstrom": [[4.514, 9.173, 10.777], [7.94, 4.235, 12.434], [0.812, 6.644, 11.296], [5.177, 0.056, 7.211], [10.236, 8.836, 7.597], [8.065, 0.122, 8.91], [2.477, 2.975, 12.595], [10.311, 1.13, 9.87], [9.036, 3.24, 13.18], [1.141, 4.42, 7.991], [4.697, 5.555, 6.03], [1.291, 3.577, 11.701], [1.93, 10.527, 15.624], [2.021, 5.082, 5.626], [1.091, 3.98, 6.424], [1.991, 10.583, 10.87], [5.164, 7.757, 11.212], [6.965, 6.523, 7.174], [9.334, 10.347, 9.876], [4.864, 5.161, 9.784], [1.101, 6.427, 9.707], [5.476, 10.496, 8.774], [8.079, 6.778, 9.549], [4.266, 1.364, 6.812], [8.49, 2.088, 7.181], [3.159, 6.142, 6.156], [2.283, 10.496, 5.84], [5.154, 10.614, 10.349], [1.425, 5.208, 11.9], [1.576, 2.813, 10.298], [1.666, 7.985, 11.867], [9.384, 10.019, 6.801], [2.674, 8.983, 6.354], [4.204, 9.258, 6.932], [2.622, 1.268, 6.824], [8.585, 3.684, 6.838], [8.774, 4.814, 8.018], [2.877, 6.382, 7.744], [1.443, 1.25, 9.842], [6.706, 0.15, 6.605], [2.934, 7.616, 5.472], [1.292, 8.655, 7.186], [9.823, 6.737, 11.832], [8.154, 0.487, 7.332], [1.854, 2.555, 6.246], [8.892, 9.796, 11.322], [3.259, 4.839, 9.73], [4.576, 7.087, 12.529], [5.08, 6.763, 9.955], [9.471, 7.399, 7.404], [2.882, 3.186, 14.12], [7.084, 4.106, 6.247], [7.485, 9.616, 13.592], [0.715, 9.975, 14.749], [6.506, 0.175, 11.344], [5.639, 4.461, 11.003], [10.009, 3.853, 5.991], [5.543, 4.683, 8.394], [4.322, 4.143, 16.708], [6.802, 8.035, 11.58], [7.459, 9.515, 12.01], [4.155, 2.216, 14.282], [1.945, 9.635, 12.185], [2.164, 1.002, 8.384], [4.745, 4.897, 15.332], [2.068, 5.464, 8.807], [8.164, 1.896, 13.467], [4.501, 1.488, 10.811], [10.345, 3.09, 12.246], [8.352, 6.4, 8.036], [6.032, 5.204, 6.92], [10.206, 9.215, 9.178], [8.913, 4.0, 22.274], [1.407, 10.861, 21.655], [4.033, 1.41, 17.085], [7.545, 9.62, 16.689], [4.775, 6.458, 15.608], [4.262, 4.276, 19.253], [2.85, 9.261, 22.103], [1.802, 0.565, 18.598], [7.446, 6.84, 15.422], [8.346, 9.347, 18.561], [9.492, 9.345, 23.918], [5.424, 4.38, 20.906], [1.438, 2.266, 23.58], [2.619, 2.225, 21.917], [7.921, 0.42, 15.075], [4.543, 6.395, 21.056], [5.735, 2.394, 16.552], [3.667, 4.043, 22.07], [8.224, 2.082, 22.069], [0.148, 0.761, 19.926], [6.327, 2.126, 18.446], [6.348, 5.417, 22.814], [5.46, 11.075, 20.924], [6.112, 4.084, 14.936], [9.304, 7.695, 22.032], [6.75, 8.408, 23.845], [5.475, 7.281, 22.893], [9.811, 5.89, 20.144], [9.418, 10.836, 21.778], [1.042, 4.217, 21.78], [1.519, 9.313, 23.734], [7.206, 5.123, 20.272], [4.287, 7.214, 18.382], [0.164, 7.587, 23.493], [1.261, 7.477, 21.795], [1.474, 2.452, 20.174], [5.449, 8.019, 19.872], [1.937, 5.801, 19.764], [1.43, 5.692, 23.803], [3.011, 2.212, 18.577], [9.539, 7.635, 18.126], [7.872, 2.156, 16.314], [8.254, 2.513, 18.278], [4.852, 9.863, 19.216], [8.258, 5.905, 22.034], [6.926, 7.66, 18.458], [0.522, 4.222, 19.732], [5.913, 0.829, 15.278], [7.922, 5.021, 15.565], [2.561, 5.838, 22.094], [0.05, 4.049, 23.474], [0.799, 8.295, 14.896], [7.92, 9.204, 22.44], [9.434, 2.084, 23.762], [0.713, 7.678, 19.793], [9.866, 3.793, 18.104], [9.288, 2.427, 20.251], [6.917, 10.998, 22.438], [3.27, 5.55, 18.075], [9.454, 5.875, 23.815], [9.202, 0.709, 18.364], [4.934, 9.053, 21.656], [6.948, 7.548, 21.395], [2.498, 8.772, 20.193], [3.48, 7.428, 23.155], [3.846, 0.685, 22.341], [7.385, 4.477, 17.406], [7.212, 9.789, 20.164], [0.362, 7.3, 16.533], [6.368, 2.599, 21.281], [4.003, 1.87, 20.238], [0.226, 10.934, 23.368], [-0.379, 9.332, 19.821], [1.573, 8.024, 17.954], [0.755, 10.231, 13.133], [1.869, 5.945, 16.385], [3.863, 0.249, 15.024], [3.146, 9.445, 18.047], [4.199, 8.985, 16.149], [8.241, 5.942, 18.627], [9.428, 3.971, 14.583], [1.865, 3.848, 18.058], [9.694, 5.702, 16.384], [3.569, 4.705, 14.203], [1.709, 2.933, 15.143], [0.542, 4.104, 16.278], [3.086, 7.292, 14.117], [3.224, 9.58, 13.216], [7.986, 5.988, 11.347], [9.835, 10.462, 15.358], [5.807, 2.614, 12.304], [6.078, 8.046, 16.408]]}, "run_times": ["melt and quench of 2 cells with the learned potential PET-MAD, 64 runs (164 atoms): 2,007 to 5,425 s each on 4 vCPUs (AMD EPYC, Intel Xeon).", "r²SCAN relaxation, 127 runs (164 atoms): 134 to 1,088 s each on 16 vCPUs (AMD EPYC, Intel Xeon).", "HSE06 single point, 4 runs (164 atoms): 428 to 749 s each on 16 vCPUs (AMD EPYC)."]}